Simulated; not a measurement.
{"formula": "In4GaSn4", "space_group": "P2/m", "property": "Mössbauer parameters", "of": {"nucleus": "119Sn"}, "method": {"name": "r²SCAN", "program": "dft", "known_error": "In our tests its isomer shifts missed 27 measured ones by 0.12 mm/s on average, and its splittings were typically a quarter off, and too large for tin(II)."}, "notes": ["The parameters are for atoms at rest. Velocities are for the γ ray of 23.87 keV. The splitting has the sign of eQVzz, for the excited level's tabulated quadrupole moment Q of −132 mb (Stone, IAEA, INDC(NDS)-0833, 2021). A site's number counts its element's sites in the structure's order.", "The isomer shift is against CaSnO₃ or SnO₂, from the density at the nucleus by a straight line that is fitted to the measured shifts of 27 sites. How well it ranks similar crystals hasn't been tested.", "Spin–orbit coupling is left out, which can move the gradients at and beside In and Sn. In our tests it moved some heavy elements' by next to nothing, and Bi's in Bi₂Se₃ by over half.", "The remaining notes are on the crystal's structure and ground state.", "r²SCAN puts grey tin, the reference for Sn, about 0.1 eV per atom too far below white tin, the metal (against the real difference in Mehl et al., arXiv:2010.07168). So a metal's formation energy can be about 0.1 eV too high for each Sn atom, as our fit to measured intermetallics also finds, with a wide scatter. That changes its energy above the hull only where elemental Sn is a competing phase."], "structure": {"cell": {"a": 3.215, "b": 8.965, "c": 8.301, "beta": 100.87}, "sites": [["In", "4o", 0.3319, 0.3319, 0.6676], ["Ga", "1a", 0, 0, 0], ["Sn", "2i", 0, 0.328, 0], ["Sn", "2m", 0.3621, 0, 0.6822]], "relaxed_in": "r²SCAN", "starting_structure": "a calculated one from the Alexandria database"}, "values": {"sites": {"Sn1": {"isomer_shift_mm_per_s": 2.52, "quadrupole_splitting_mm_per_s": -0.49, "Vzz_1e21_V_per_m2": 5.36, "asymmetry": 0.78, "Vzz_axis": "towards a neighbouring Sn"}, "Sn2": {"isomer_shift_mm_per_s": 2.54, "quadrupole_splitting_mm_per_s": 1.19, "Vzz_1e21_V_per_m2": -14.4, "asymmetry": 0.05, "Vzz_axis": "along b (towards a neighbouring In)"}}, "mean_isomer_shift_mm_per_s": 2.53}, "ground_state": {"method": "r²SCAN", "program": "dft", "energy_above_hull_meV_per_atom": 83, "magnetic_order": "none"}, "notes_on_the_results": {"notes": ["By Löwdin's projections, Sn1's valence shell holds 1.48 s and 2.39 p electrons, of which the p orbital along the axis of Vzz holds 0.76 electrons, and the two across it 0.82 each on average; Sn2's valence shell holds 1.50 s and 2.38 p electrons, of which the p orbital along the axis of Vzz holds 0.89 electrons, and the two across it 0.74 each on average. These counts move charge from anions to cations, so they compare only between sites with like neighbours, and to about 0.03 electron. In our tests an imbalance of under 0.2 electron followed the gradient poorly. In a few test crystals an s electron was worth about +3.6 mm/s of shift, and a p electron −0.4.", "The remaining notes are on the crystal's structure and ground state.", "The crystal's relaxation began in space group P-1 with 9 atoms in the primitive cell, and ended within 0.03 Å of the higher symmetry of space group P2/m."]}, "run_times": {"this_property": ["r²SCAN single point with electric field gradients, 2 runs (9 atoms): 33 s (840 k-points) and 71 s (1,680 k-points) on 16 vCPUs (AMD EPYC).", "r²SCAN single point (9 atoms, 384 k-points): 21 s on 16 vCPUs (AMD EPYC).", "Together these used 33 vCPU-minutes."]}}